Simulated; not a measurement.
{"formula": "YCu2In3", "space_group": "P6/mmm", "property": "optical response and colour of a metal", "method": {"name": "r²SCAN", "program": "dft", "known_error": "In our tests on 21 metals, its reflectance near 633 nm missed the measured one by 4 percentage points in the median, but by 19 to 28 in copper, TiN and AuAl₂, and in an earlier test by 38 in VN."}, "notes": ["The spectrum is that of independent particles, without local fields or spin–orbit coupling. The free electrons' damping isn't calculated, but taken as 0.1 eV. The transitions between bands are smeared by 0.1 eV, and their lifetimes, which would smooth peaks and dips, are left out.", "A reflectance is a flat surface's at normal incidence, and the colour is that of its mirror reflection in daylight. They and ε are means over polarisations. The film is free-standing and has that mean ε, and the sunlight is AM1.5G. The sphere is far smaller than the wavelength, and a value for a range is a mean over photon energy.", "r²SCAN puts the filled d bands of Cu too high, so any transitions from them begin too low, in a true metal by some tenths of an eV.", "The lowest plasmon is taken as the first energy at which ε₁ rises through zero with an ε₂ under 2, or under 5 if that zero is sharp. The strongest peak of energy loss can lie far higher. Over 8 eV ε₁ often grazes zero, so the plasmon can be many eV wide, and another zero could have counted. Its energy hasn't been tested against measurement."], "structure": {"cell": {"a": 5.805, "c": 4.193}, "sites": [["Y", "1a", 0, 0, 0], ["Cu", "2c", "1/3", "2/3", 0], ["In", "3g", 0.5, 0, 0.5]], "relaxed_in": "r²SCAN", "starting_structure": "a calculated one from the Alexandria database"}, "values": {"unscreened_plasma_energy_of_free_electrons_eV": 4.41, "least_unscreened_plasma_energy_over_polarisations_eV": 4.25, "polarisation_of_plasmon_and_onset": "none, as they are those of the mean ε", "lowest_plasmon_eV": 12.34, "interband_onset_eV": null, "reflectance_percent": {"450 nm": 58, "550 nm": 62, "633 nm": 65, "650 nm": 65}, "permittivity_at_633_nm": {"ε1": -8.4, "ε2": 30}, "interband_ε2": {"0.5 eV": 29, "0.75 eV": 25, "1 eV": 33, "1.25 eV": 38, "1.5 eV": 37, "2 eV": 28, "3 eV": 16, "5 eV": 5.8}, "plasmonic_quality_−ε1/ε2_at_633_nm": 0.28, "colour_CIELAB": {"L*": 83, "a*": 1, "b*": 3, "C*": 4}, "sunlight_absorbed_by_an_opaque_piece_percent": 38, "daylight_through_a_10_nm_film_percent": 18, "width_of_hyperbolic_range_eV": 0.0, "absorption_of_a_small_sphere_in_water_um2_per_um3": {"400 to 700 nm": 13, "700 to 1350 nm": 3.5}, "mean_interband_ε2_from_800_to_2500_nm": 33}, "ground_state": {"method": "r²SCAN", "program": "dft", "energy_above_hull_meV_per_atom": 150, "magnetic_order": "none"}, "notes_on_the_results": {"notes": ["The free electrons' plasma energy is 4.41 eV (4.5 across c and 4.2 along c). The mean ε₁ first rises through zero at 0.76 eV, but with an ε₂ of 30 that is too damped to count as a plasmon. The lowest zero that is sharp, or has little loss, is the plasmon at 12.34 eV.", "Up to 8 eV, the mean ε₂ of the transitions between bands has a local peak of 38 at 1.3 eV. It is already over 1 at 0.3 eV, the lowest energy that is looked at, so no onset is given. A clear window, in which it stays under 1 just above the plasmon, is looked for only where the plasmon lies under 5 eV.", "At 633 nm, depending on the polarisation, it reflects 67% across c and 61% along c, a contrast of 6 points.", "The absorption of a small sphere of it in water has no strong, clear peak between 0.5 and 5 eV, but rises to 77 μm² per μm³ by 5 eV. The sphere's plasmon needs ε₁ near −3.5 and a small ε₂.", "From 3.21 eV to 3.44 eV, ε₁ is negative for one polarisation and positive for another. But to count as hyperbolic it has to be larger in size than ε₂ in both, and no such range is 0.05 eV wide. Within that stretch it comes nearest at 3.32 eV, where ε is −7.9 + 14i across c and 1.1 + 14i along c."]}, "run_times": {"this_property": ["r²SCAN single point with independent-particle optics (6 atoms, 704 k-points, 87 bands, k·p interpolation between the k-points): 57 s on 4 vCPUs (Intel Xeon)."]}}